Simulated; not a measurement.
{"formula": "Ba2RuZnN", "space_group": "P4/mmm", "property": "electric field gradients and quadrupole couplings", "method": {"name": "r²SCAN+rVV10", "program": "dft", "known_error": "In our tests on 74 crystals, 83 quadrupole couplings of various elements lay typically 10% from the measured ones, and within 25% four times in five, though small ones can be far off."}, "notes": ["The gradients are for atoms at rest. Vzz is the tensor's principal value of largest size. A coupling is the size of eQVzz/h, for the isotope's tabulated quadrupole moment Q (Stone, IAEA, INDC(NDS)-0833, 2021)."], "caution": "Some of these results are doubtful; see the notes after them.", "values": {"sites": {"Ba": {"Vzz_1e21_V_per_m2": -22.8, "asymmetry": 0.01, "isotope": "137Ba", "quadrupole_coupling_size_MHz": 130, "highest_NQR_line_MHz": 65.2}, "Ru": {"Vzz_1e21_V_per_m2": -22.1, "asymmetry": 0.0, "isotope": "101Ru", "quadrupole_coupling_size_MHz": 245, "highest_NQR_line_MHz": 73.6}, "Zn": {"Vzz_1e21_V_per_m2": -3.06, "asymmetry": 0.0, "isotope": "67Zn", "quadrupole_coupling_size_MHz": 9.01, "highest_NQR_line_MHz": 2.7}, "N": {"Vzz_1e21_V_per_m2": -5.51, "asymmetry": 0.0, "Vzz_axis": "along c (towards a neighbouring Ru)", "isotope": "14N", "quadrupole_coupling_size_MHz": 2.72, "highest_NQR_line_MHz": 2.04}}}, "structure": {"cell": {"a": 5.712, "c": 3.799}, "sites": [["Ba", "2e", 0, 0.5, 0.5], ["Ru", "1a", 0, 0, 0], ["Zn", "1c", 0.5, 0.5, 0], ["N", "1b", 0, 0, 0.5]], "relaxed_in": "r²SCAN+rVV10", "starting_structure": "a calculated one from the Alexandria database"}, "ground_state": {"method": "r²SCAN+rVV10", "program": "dft", "energy_above_hull_meV_per_atom": 91, "magnetic_order": "none"}, "notes_on_the_results": {"notes": ["By Löwdin's projections, N's p orbital along the axis of Vzz holds 1.46 electrons, and the two across it 1.29 each on average. These counts move charge from anions to cations, so they compare only between sites with like neighbours, and to about 0.03 electron. In our tests an imbalance of under 0.2 electron followed the gradient poorly.", "At Ba, Ru and Zn, a coarser mesh of k-points may change the gradient by up to a quarter, or by 0.04 × 10²¹ V/m² where it is small."]}, "run_times": {"this_property": ["r²SCAN+rVV10 single point with electric field gradients (5 atoms, 3,000 k-points): 10 s on 16 vCPUs (AMD EPYC).", "r²SCAN+rVV10 single point with electric field gradients (5 atoms, 1,536 k-points): 19 s on 4 vCPUs (AMD EPYC).", "r²SCAN+rVV10 single point (5 atoms, 648 k-points): 16 s on 4 vCPUs (AMD EPYC).", "Together these used 5.0 vCPU-minutes."]}}